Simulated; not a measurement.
{"material": "amorphous SiO₂/largely crystalline HfO₂ with an oxide layer of 75% Y and 25% Gd", "family": "dipole layers between amorphous silica and largely crystalline hafnia", "design": {"dopant": "Y", "codopant": "Gd", "share": 25}, "added_cations_1e14_per_cm2": {"Gd": 1.81, "Y": 5.44}, "method": "Learned potentials made this structure. NEP89 quenched the two films, and PET-MAD relaxed them, and then, with every mass set to 25 u, melted the middle of the stack at 5000 K, held it at 3200 K for 4.5 ps, cooled it to 1400 K in 9 ps and then to 100 K, and relaxed it. r²SCAN in VASP at 420 eV (PAW, Γ point, dipole correction) then relaxed it for up to 12 steps, towards 0.12 eV/Å. Atoms tagged 0 stayed where the potentials put them, and those tagged 2 moved as one body. A threshold shift is the vacuum step of a blank, which is the same stack with a layer of HfO₂, less this stack's. The learned potential is poor for open 4f shells, so it melted Y in place of Gd, and only the DFT relaxation tells the two apart. There Gd is trivalent, with its 4f electrons held in the core, so their levels are left out of the gap. Our DFT code has no PAW file of Eu, Gd or Yb with 4f in the core, so VASP calculated these cells. The undoped ones are our DFT code's.", "check_against_measurements": "This method missed its check: for six elements, differences between mean shifts were 0.32 V off, where 0.25 was allowed and predicting no change gives 0.44. That supports a large change's direction, and not its size. The other quantities are unchecked. Measured with Gd alone, in other stacks: about −0.35 V from a cap of unknown dose, though +0.11 V without the gate's silicon overlayer (Caraveo-Frescas et al., Applied Physics Letters, 2012). Measured with Y alone, in other stacks: −0.14 V for 0.1 nm of its oxide, and −0.22 V for 0.7 nm (Zheng et al., IEEE Transactions on Electron Devices, 2022).", "limits": "There is no silicon channel, gate metal or fixed charge, and the layer was put at the interface by hand. The potentials have no explicit long-range electrostatics. PET-MAD's energies favour large dipoles more than r²SCAN's do, so it probably exaggerates differences between layers. The slab's free faces can set its gap. The melt's height is fixed by an assumed volume for each oxide, which the added thickness mostly repeats.", "note": "This is one small glass. Its step scatters from glass to glass by 0.6 to 1.2 V, depending on the layer, so only the mean of many is a prediction. A state's shares are of its weight inside VASP's PAW spheres, and another division would give other shares.", "zero_of_the_shifts": "The blank only adds HfO₂ to HfO₂, which should shift nothing, yet its vacuum step lies 0.26 ± 0.05 V from that of the stack with no layer, for an unknown cause. So the zero of these shifts is unsure by about that much, and those from the blank were mostly more negative than the measured ones.", "threshold_shift_of_all_cells_V": {"mean": -0.417, "standard_error": 0.066, "cells": 128, "mean_from_the_stack_with_no_layer": -0.152}, "r2SCAN": {"vacuum_step_hafnia_less_silica_eV": -1.006, "slab_gap_eV": 3.961, "highest_filled_state_shares": {"Si": 0.0, "O": 0.89, "Hf": 0.03, "Y": 0.07, "Gd": 0.0}, "lowest_empty_state_shares": {"Si": 0.02, "O": 0.17, "Hf": 0.77, "Y": 0.02, "Gd": 0.01}, "threshold_shift_V": -0.538, "largest_force_left_eV_per_angstrom": 0.108, "dopants": {"Gd": {"effective_coordination_number": 5.46, "oxygen_bond_angstrom": 2.282, "share_of_its_oxygens_on_Si": 0.62, "share_of_its_oxygens_on_Hf": 0.46}, "Y": {"effective_coordination_number": 4.85, "oxygen_bond_angstrom": 2.239, "share_of_its_oxygens_on_Si": 0.38, "share_of_its_oxygens_on_Hf": 0.67}}, "Si_O_Si_bridges": 41, "oxygens_on_one_Si": 13, "O_O_bonds": 0}, "structure_from_the_learned_potentials": {"cell_angstrom": [10.5, 10.5, 29.0], "elements": "Si O Si Si Si O O O O Si O O Si O O O O O Si O O Si O O Si Si O Si O Si O O O O Si O O Si O Si O O O Si Si O Si Si Si O Si O O O Si O O O O O O O O Si O O O O O Si O O Hf O Hf O O O O O O Hf O O O Hf Hf O Hf O O Hf Hf Hf O O Hf O Hf O O Hf Hf Hf O Hf O O O Hf O O Hf Hf Hf O O O O O O Hf O O Hf O O O O O O O O O O Hf O O Hf Hf O O O O O O O O Y Y O Y O O Y O Y O Gd Y O O Gd O", "tags": "00001001110001000001110011011001110110111000011011000011100110111100100022121212221221212222211121112112212222112212212112211122222111111211111111111111111111111111", "positions_angstrom": [[8.664, 9.329, 6.158], [10.185, 8.838, 6.097], [7.684, 6.596, 6.011], [7.259, 2.282, 8.437], [6.272, 3.355, 15.476], [2.057, 10.131, 6.079], [5.978, 1.662, 7.643], [2.647, 5.715, 11.267], [9.296, 5.261, 15.13], [2.76, 2.346, 9.027], [9.453, 3.037, 5.164], [3.985, 9.291, 7.554], [4.941, 5.082, 6.184], [10.156, 10.388, 9.612], [10.035, 4.465, 7.413], [1.264, 8.725, 8.142], [8.048, 9.364, 7.678], [1.68, 3.224, 8.21], [7.469, 8.053, 8.477], [4.676, 7.367, 11.765], [3.585, 7.28, 9.362], [8.992, 10.062, 13.356], [6.226, 5.941, 5.668], [8.746, 0.332, 5.547], [5.23, 4.326, 9.09], [3.979, 6.407, 10.69], [8.416, 2.32, 7.321], [9.163, 0.866, 10.54], [4.129, 3.158, 9.246], [5.539, 1.998, 6.097], [4.389, 0.881, 5.827], [8.22, 7.334, 16.254], [0.371, 7.882, 10.509], [7.93, 1.43, 9.661], [3.386, 0.126, 6.868], [2.193, 1.86, 10.452], [0.531, 4.932, 9.866], [2.026, 5.938, 6.031], [8.595, 0.123, 11.844], [4.354, 8.974, 11.782], [6.729, 3.69, 9.034], [6.88, 1.986, 5.174], [7.811, 8.13, 5.409], [4.512, 8.522, 8.855], [0.859, 4.606, 8.327], [10.133, 2.05, 11.106], [1.197, 2.094, 11.707], [1.22, 8.806, 6.521], [1.159, 5.147, 11.357], [5.088, 5.278, 10.366], [9.922, 4.499, 5.784], [8.8, 5.603, 5.389], [1.813, 5.718, 7.632], [5.887, 7.891, 8.336], [6.249, 8.894, 14.11], [1.254, 3.685, 12.138], [2.86, 9.216, 12.247], [4.932, 5.23, 7.787], [3.539, 5.602, 5.566], [10.243, 9.058, 13.1], [1.473, 1.183, 12.956], [0.9, 5.006, 5.268], [4.663, 9.462, 10.211], [0.371, 8.974, 9.442], [8.048, 8.037, 9.958], [0.848, 8.67, 15.76], [4.967, 3.49, 5.873], [1.839, 7.519, 5.778], [6.202, 9.758, 15.483], [8.409, 1.913, 5.75], [7.998, 6.759, 7.625], [3.024, 1.074, 8.112], [6.151, 5.337, 22.31], [7.263, 3.587, 22.02], [4.664, 0.208, 19.755], [9.984, 0.084, 21.822], [3.41, 1.875, 19.956], [7.594, 1.838, 23.834], [8.041, 5.945, 12.918], [4.785, 1.834, 23.786], [9.983, 3.58, 21.818], [3.487, 0.084, 23.409], [0.272, 3.076, 14.891], [2.015, 0.083, 22.017], [7.265, 0.089, 22.02], [2.062, 9.034, 17.329], [0.9, 1.834, 22.299], [5.964, 5.33, 20.125], [0.901, 8.834, 22.302], [2.343, 8.835, 23.832], [2.342, 1.837, 23.825], [8.739, 3.584, 23.407], [0.901, 5.333, 22.3], [9.807, 3.492, 19.541], [5.819, 0.274, 18.063], [8.537, 0.426, 17.794], [6.152, 8.838, 22.308], [6.42, 4.842, 16.27], [9.858, 7.229, 19.741], [8.698, 5.564, 19.353], [4.735, 0.087, 21.826], [4.784, 7.074, 19.636], [2.044, 5.677, 18.476], [8.738, 0.086, 23.409], [7.596, 5.335, 23.836], [1.966, 1.72, 18.482], [10.037, 1.835, 23.778], [4.786, 5.336, 23.785], [2.013, 7.084, 22.018], [6.149, 1.837, 22.309], [1.741, 5.479, 16.478], [3.477, 5.498, 19.94], [3.488, 7.083, 23.41], [3.485, 3.584, 23.409], [9.817, 0.018, 19.55], [9.982, 7.083, 21.818], [4.785, 8.834, 23.782], [3.181, 7.482, 18.346], [2.342, 5.334, 23.831], [3.205, 9.616, 15.78], [5.951, 1.778, 20.206], [8.741, 7.084, 23.41], [7.595, 8.84, 23.836], [8.655, 1.804, 19.918], [4.356, 3.659, 19.754], [6.154, 7.029, 18.165], [4.734, 7.085, 21.825], [10.037, 5.332, 23.775], [4.734, 3.584, 21.826], [2.014, 3.586, 22.014], [10.037, 8.83, 23.778], [4.71, 2.927, 15.264], [3.21, 10.363, 18.45], [5.534, 8.882, 20.165], [2.84, 3.735, 18.278], [7.395, 6.008, 14.804], [0.681, 5.252, 20.006], [7.263, 7.088, 22.025], [7.157, 1.85, 18.493], [7.005, 5.154, 18.295], [0.555, 7.206, 18.125], [0.548, 8.883, 20.249], [5.756, 3.495, 18.352], [8.646, 8.739, 19.256], [6.94, 2.101, 16.306], [2.582, 1.653, 16.552], [0.098, 5.859, 12.316], [7.254, 3.74, 14.233], [7.28, 8.945, 17.394], [10.402, 6.795, 16.055], [0.708, 0.026, 18.056], [2.237, 3.517, 15.643], [7.806, 8.919, 13.53], [5.951, 7.357, 14.434], [9.46, 4.143, 13.372], [8.346, 3.494, 18.016], [9.393, 2.005, 16.192], [9.155, 0.626, 14.512], [9.057, 7.499, 11.819], [1.715, 9.756, 13.93], [0.659, 1.807, 20.156], [0.333, 2.929, 17.886], [4.628, 0.734, 16.18], [5.364, 9.591, 12.919]]}, "structure_after_r2SCAN": {"cell_angstrom": [10.5, 10.5, 29.0], "elements": "Si O Si Si Si O O O O Si O O Si O O O O O Si O O Si O O Si Si O Si O Si O O O O Si O O Si O Si O O O Si Si O Si Si Si O Si O O O Si O O O O O O O O Si O O O O O Si O O Hf O Hf O O O O O O Hf O O O Hf Hf O Hf O O Hf Hf Hf O O Hf O Hf O O Hf Hf Hf O Hf O O O Hf O O Hf Hf Hf O O O O O O Hf O O Hf O O O O O O O O O O Hf O O Hf Hf O O O O O O O O Y Y O Y O O Y O Y O Gd Y O O Gd O", "tags": "00001001110001000001110011011001110110111000011011000011100110111100100022121212221221212222211121112112212222112212212112211122222111111211111111111111111111111111", "positions_angstrom": [[8.664, 9.329, 6.158], [10.185, 8.838, 6.097], [7.684, 6.596, 6.011], [7.259, 2.282, 8.437], [5.938, 3.443, 15.252], [2.057, 10.131, 6.079], [5.978, 1.662, 7.643], [2.56, 5.832, 11.299], [8.919, 5.204, 15.05], [2.749, 2.336, 9.034], [9.453, 3.037, 5.164], [3.985, 9.291, 7.554], [4.941, 5.082, 6.184], [10.201, 10.386, 9.682], [10.035, 4.465, 7.413], [1.264, 8.725, 8.142], [8.048, 9.364, 7.678], [1.68, 3.224, 8.21], [7.469, 8.053, 8.477], [4.59, 7.453, 11.733], [3.566, 7.286, 9.336], [8.785, 10.102, 13.302], [6.226, 5.941, 5.668], [8.746, 0.332, 5.547], [5.204, 4.334, 9.107], [3.918, 6.44, 10.691], [8.416, 2.32, 7.321], [9.177, 0.89, 10.546], [4.109, 3.16, 9.262], [5.539, 1.998, 6.097], [4.389, 0.881, 5.827], [7.94, 7.393, 16.062], [0.348, 7.818, 10.472], [7.974, 1.466, 9.643], [3.386, 0.126, 6.868], [2.163, 1.826, 10.444], [0.515, 4.919, 9.864], [2.026, 5.938, 6.031], [8.47, 0.181, 11.789], [4.191, 9.046, 11.695], [6.704, 3.684, 9.049], [6.88, 1.986, 5.174], [7.811, 8.13, 5.409], [4.512, 8.522, 8.855], [0.859, 4.606, 8.327], [10.139, 2.062, 11.166], [1.218, 2.134, 11.726], [1.22, 8.806, 6.521], [1.108, 5.165, 11.364], [5.019, 5.292, 10.384], [9.922, 4.499, 5.784], [8.8, 5.603, 5.389], [1.813, 5.718, 7.632], [5.887, 7.891, 8.336], [6.026, 8.977, 14.002], [1.367, 3.718, 12.108], [2.654, 9.239, 12.034], [4.932, 5.23, 7.787], [3.539, 5.602, 5.566], [10.059, 9.12, 13.048], [1.532, 1.274, 13.011], [0.9, 5.006, 5.268], [4.617, 9.514, 10.16], [0.423, 8.974, 9.474], [8.008, 8.084, 9.954], [0.621, 8.653, 15.565], [4.967, 3.49, 5.873], [1.839, 7.519, 5.778], [5.978, 9.845, 15.361], [8.409, 1.913, 5.75], [7.998, 6.759, 7.625], [3.024, 1.074, 8.112], [5.811, 5.429, 22.042], [6.922, 3.68, 21.752], [4.343, 0.298, 19.506], [9.644, 0.177, 21.554], [3.097, 1.946, 19.69], [7.253, 1.93, 23.566], [7.837, 6.02, 12.809], [4.444, 1.927, 23.518], [9.643, 3.672, 21.55], [3.146, 0.177, 23.141], [-0.076, 3.119, 14.612], [1.674, 0.176, 21.749], [6.924, 0.182, 21.752], [1.741, 9.084, 17.157], [0.559, 1.926, 22.031], [5.641, 5.424, 19.885], [0.561, 8.927, 22.033], [2.002, 8.928, 23.563], [2.002, 1.929, 23.557], [8.398, 3.677, 23.139], [0.561, 5.426, 22.032], [9.487, 3.587, 19.319], [5.527, 0.378, 17.855], [8.229, 0.528, 17.608], [5.812, 8.931, 22.04], [6.098, 4.916, 16.066], [9.563, 7.316, 19.488], [8.378, 5.688, 19.118], [4.395, 0.18, 21.558], [4.458, 7.155, 19.384], [1.739, 5.721, 18.216], [8.398, 0.179, 23.14], [7.255, 5.428, 23.568], [1.65, 1.813, 18.226], [9.696, 1.928, 23.51], [4.445, 5.428, 23.516], [1.673, 7.177, 21.75], [5.808, 1.93, 22.041], [1.428, 5.464, 16.224], [3.17, 5.578, 19.668], [3.147, 7.176, 23.142], [3.144, 3.677, 23.141], [9.507, 0.12, 19.311], [9.641, 7.176, 21.55], [4.445, 8.926, 23.513], [2.862, 7.547, 18.106], [2.002, 5.427, 23.562], [2.938, 9.642, 15.62], [5.623, 1.864, 19.967], [8.401, 7.177, 23.141], [7.255, 8.933, 23.567], [8.336, 1.908, 19.701], [4.029, 3.733, 19.505], [5.831, 7.103, 17.931], [4.394, 7.177, 21.557], [9.696, 5.425, 23.507], [4.394, 3.677, 21.558], [1.674, 3.679, 21.745], [9.697, 8.922, 23.509], [4.38, 3.014, 15.041], [2.908, 10.458, 18.183], [5.206, 8.968, 19.899], [2.513, 3.79, 18.076], [7.09, 6.078, 14.654], [0.369, 5.334, 19.757], [6.923, 7.18, 21.757], [6.846, 1.949, 18.286], [6.687, 5.245, 18.085], [0.267, 7.252, 17.876], [0.258, 8.967, 19.981], [5.442, 3.582, 18.13], [8.359, 8.832, 19.046], [6.643, 2.216, 16.089], [2.217, 1.745, 16.287], [-0.038, 5.792, 12.297], [6.86, 3.845, 13.972], [6.991, 9.018, 17.234], [10.118, 6.79, 15.822], [0.396, 0.105, 17.823], [1.945, 3.541, 15.234], [7.582, 8.976, 13.421], [5.669, 7.448, 14.297], [9.078, 4.161, 13.214], [8.02, 3.598, 17.832], [9.102, 2.142, 16.04], [8.906, 0.669, 14.447], [8.984, 7.531, 11.779], [1.572, 9.752, 13.815], [0.344, 1.891, 19.904], [-0.004, 3.006, 17.674], [4.323, 0.82, 15.978], [5.112, 9.723, 12.865]]}, "run_times": ["melt and quench of 2 cells with the learned potential PET-MAD, 64 runs (164 atoms): 2,762 to 4,802 s each on 4 vCPUs (AMD EPYC, Intel Xeon).", "r²SCAN relaxation in VASP, 128 runs (164 atoms): 996 to 7,577 s each on 16 vCPUs (AMD EPYC, Intel Xeon).", "HSE06 single point in VASP, 4 runs (164 atoms): 1,537 to 2,194 s each on 16 vCPUs (AMD EPYC, Intel Xeon)."]}